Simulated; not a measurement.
{"series": "A film of a wurtzite-type crystal (0001), 8 cation planes thick, at the polar bulk's lattice, between SrO-ended SrIrO₃(001) electrodes", "what_changes": "the film", "about": "These values are gathered from the members' own records, and the series may have further members that aren't given here. A pair of members is compared in the methods that have both. The methods disagree on it if two put it in opposite orders, each by more than any stated margin, and it's otherwise too close to tell if one is within that margin. Signs are counted likewise. A percentage is null where the mean size is within the margin. Agreement between methods doesn't show that they're right.", "quantities": [{"quantity": "the electron barrier at the top electrode, with the polarisation pointing towards it, with HSE06's band edges, in eV", "methods_and_checks": ["Each is a shorted, periodic stack at 0 K, relaxed in r²SCAN+rVV10 in VASP from one domain, with interfaces that the learned potential PET-MAD proposed. The other methods are single points on that structure. The electrodes are strained onto the film, by amounts and in cells that can differ between members. An alloy is one ordered arrangement. A stack with an electrode of pure Fe, Co or Ni has collinear spin, and any other has no spin, even if it's magnetic. A barrier is the distance from the Fermi level to the film's band edge, extrapolated to its outermost cations along the straight line of the electrostatic potential at its middle's atoms, whose slope is the field. In a polar (001) fluorite that line is fitted with a tail from each face, which falls to 31% a plane, so its field is the one that the middle would have without the faces' distortions. The values with HSE06's edges are r²SCAN+rVV10's, moved by HSE06's shift of the edge in the film's bulk, so for one bulk their changes are r²SCAN+rVV10's own. These ideal interfaces miss our marks against measured ones, which are rough, oxidised and full of defects. Our 52 barriers with HSE06's edges are a mean of 0.6 eV (28%) off, counting three that we couldn't calculate as wholly wrong, and their changes between electrodes 0.47 eV (94%), with 71% of signs right. In GaN the Fermi level always came out too near the valence band, by up to 1.2 eV. In our own tests, HSE06 in the whole stack differed from its edges alone by a mean of 0.15 eV, and by up to 0.7 (25%). An electrode twice as thick moved two stacks' barriers by up to 0.07 eV (3%), and Quantum ESPRESSO matched VASP's PBEsol barriers to a mean of 0.01 eV (under 1%). Faces of nearly the same energy can have very different barriers, and the search can miss a lower one. Between HfO₂, Hf₀.₅Zr₀.₅O₂ and ZrO₂ on one electrode, beyond the usual shift between those films, 30% of the barriers differed by over 0.25 eV (14% of their mean), and the worst by 2.5 eV, which can reverse the change on switching. So such a difference may come from the face that was found, and not from the film or electrode."], "members": [{"member": "AlN", "note": "Its cell has 75 Å², with an electrode strained by up to 4%. It has doubts on a distorted electrode and spin. ", "HSE06's edges on r²SCAN+rVV10's line-up": 2.09}, {"member": "GaN", "note": "Its cell has 79 Å², with an electrode strained by up to 2%. It has doubts on a distorted electrode and spin. ", "HSE06's edges on r²SCAN+rVV10's line-up": -0.09}]}, {"quantity": "the electron barrier at the top electrode, with the polarisation pointing towards it, in eV", "methods_and_checks": ["Each is a shorted, periodic stack at 0 K, relaxed in r²SCAN+rVV10 in VASP from one domain, with interfaces that the learned potential PET-MAD proposed. The other methods are single points on that structure. The electrodes are strained onto the film, by amounts and in cells that can differ between members. An alloy is one ordered arrangement. A stack with an electrode of pure Fe, Co or Ni has collinear spin, and any other has no spin, even if it's magnetic. A barrier is the distance from the Fermi level to the film's band edge, extrapolated to its outermost cations along the straight line of the electrostatic potential at its middle's atoms, whose slope is the field. In a polar (001) fluorite that line is fitted with a tail from each face, which falls to 31% a plane, so its field is the one that the middle would have without the faces' distortions. These ideal interfaces miss our marks against measured ones, which are rough, oxidised and full of defects. Our 52 barriers with HSE06's edges are a mean of 0.6 eV (28%) off, counting three that we couldn't calculate as wholly wrong, and their changes between electrodes 0.47 eV (94%), with 71% of signs right. In GaN the Fermi level always came out too near the valence band, by up to 1.2 eV. In our own tests, HSE06 in the whole stack differed from its edges alone by a mean of 0.15 eV, and by up to 0.7 (25%). An electrode twice as thick moved two stacks' barriers by up to 0.07 eV (3%), and Quantum ESPRESSO matched VASP's PBEsol barriers to a mean of 0.01 eV (under 1%). Faces of nearly the same energy can have very different barriers, and the search can miss a lower one. Between HfO₂, Hf₀.₅Zr₀.₅O₂ and ZrO₂ on one electrode, beyond the usual shift between those films, 30% of the barriers differed by over 0.25 eV (14% of their mean), and the worst by 2.5 eV, which can reverse the change on switching. So such a difference may come from the face that was found, and not from the film or electrode."], "members": [{"member": "AlN", "note": "Its cell has 75 Å², with an electrode strained by up to 4%. It has doubts on a distorted electrode and spin. ", "r²SCAN+rVV10": 1.99, "PBEsol": 1.59, "LDA": 1.66, "RPBE": 1.62, "TASK": 2.79}, {"member": "GaN", "note": "Its cell has 79 Å², with an electrode strained by up to 2%. It has doubts on a distorted electrode and spin. ", "r²SCAN+rVV10": -0.46, "PBEsol": -0.56, "LDA": -0.52, "RPBE": -0.54}], "agreement": {"margin": 0.05, "all methods": {"on_each_member's_sign": {"agree": 2, "disagree": 0}, "on_each_pair's_order": {"agree": 1, "disagree": 0}}, "PBEsol against r²SCAN+rVV10": {"on_each_member's_sign": {"agree": 2, "disagree": 0}, "on_each_pair's_order": {"agree": 1, "disagree": 0}, "mean_difference": -0.25, "mean_absolute_difference_as_percent_of_the_mean_size": 20.4, "mean_absolute_difference_in_changes_between_members_as_percent_of_their_mean_size": 12.2}, "LDA against r²SCAN+rVV10": {"on_each_member's_sign": {"agree": 2, "disagree": 0}, "on_each_pair's_order": {"agree": 1, "disagree": 0}, "mean_difference": -0.195, "mean_absolute_difference_as_percent_of_the_mean_size": 15.9, "mean_absolute_difference_in_changes_between_members_as_percent_of_their_mean_size": 11.0}, "RPBE against r²SCAN+rVV10": {"on_each_member's_sign": {"agree": 2, "disagree": 0}, "on_each_pair's_order": {"agree": 1, "disagree": 0}, "mean_difference": -0.225, "mean_absolute_difference_as_percent_of_the_mean_size": 18.4, "mean_absolute_difference_in_changes_between_members_as_percent_of_their_mean_size": 11.8}}}, {"quantity": "the electron barrier at the top electrode, with the polarisation pointing away from it, with HSE06's band edges, in eV", "methods_and_checks": ["Each is a shorted, periodic stack at 0 K, relaxed in r²SCAN+rVV10 in VASP from one domain, with interfaces that the learned potential PET-MAD proposed. The other methods are single points on that structure. The electrodes are strained onto the film, by amounts and in cells that can differ between members. An alloy is one ordered arrangement. A stack with an electrode of pure Fe, Co or Ni has collinear spin, and any other has no spin, even if it's magnetic. A barrier is the distance from the Fermi level to the film's band edge, extrapolated to its outermost cations along the straight line of the electrostatic potential at its middle's atoms, whose slope is the field. In a polar (001) fluorite that line is fitted with a tail from each face, which falls to 31% a plane, so its field is the one that the middle would have without the faces' distortions. The values with HSE06's edges are r²SCAN+rVV10's, moved by HSE06's shift of the edge in the film's bulk, so for one bulk their changes are r²SCAN+rVV10's own. These ideal interfaces miss our marks against measured ones, which are rough, oxidised and full of defects. Our 52 barriers with HSE06's edges are a mean of 0.6 eV (28%) off, counting three that we couldn't calculate as wholly wrong, and their changes between electrodes 0.47 eV (94%), with 71% of signs right. In GaN the Fermi level always came out too near the valence band, by up to 1.2 eV. In our own tests, HSE06 in the whole stack differed from its edges alone by a mean of 0.15 eV, and by up to 0.7 (25%). An electrode twice as thick moved two stacks' barriers by up to 0.07 eV (3%), and Quantum ESPRESSO matched VASP's PBEsol barriers to a mean of 0.01 eV (under 1%). Faces of nearly the same energy can have very different barriers, and the search can miss a lower one. Between HfO₂, Hf₀.₅Zr₀.₅O₂ and ZrO₂ on one electrode, beyond the usual shift between those films, 30% of the barriers differed by over 0.25 eV (14% of their mean), and the worst by 2.5 eV, which can reverse the change on switching. So such a difference may come from the face that was found, and not from the film or electrode."], "members": [{"member": "AlN", "note": "Its cell has 75 Å², with an electrode strained by up to 4%. It has doubts on a distorted electrode and spin. ", "HSE06's edges on r²SCAN+rVV10's line-up": 5.11}, {"member": "GaN", "note": "Its cell has 79 Å², with an electrode strained by up to 2%. It has doubts on a distorted electrode and spin. ", "HSE06's edges on r²SCAN+rVV10's line-up": 1.38}]}, {"quantity": "the electron barrier at the top electrode, with the polarisation pointing away from it, in eV", "methods_and_checks": ["Each is a shorted, periodic stack at 0 K, relaxed in r²SCAN+rVV10 in VASP from one domain, with interfaces that the learned potential PET-MAD proposed. The other methods are single points on that structure. The electrodes are strained onto the film, by amounts and in cells that can differ between members. An alloy is one ordered arrangement. A stack with an electrode of pure Fe, Co or Ni has collinear spin, and any other has no spin, even if it's magnetic. A barrier is the distance from the Fermi level to the film's band edge, extrapolated to its outermost cations along the straight line of the electrostatic potential at its middle's atoms, whose slope is the field. In a polar (001) fluorite that line is fitted with a tail from each face, which falls to 31% a plane, so its field is the one that the middle would have without the faces' distortions. These ideal interfaces miss our marks against measured ones, which are rough, oxidised and full of defects. Our 52 barriers with HSE06's edges are a mean of 0.6 eV (28%) off, counting three that we couldn't calculate as wholly wrong, and their changes between electrodes 0.47 eV (94%), with 71% of signs right. In GaN the Fermi level always came out too near the valence band, by up to 1.2 eV. In our own tests, HSE06 in the whole stack differed from its edges alone by a mean of 0.15 eV, and by up to 0.7 (25%). An electrode twice as thick moved two stacks' barriers by up to 0.07 eV (3%), and Quantum ESPRESSO matched VASP's PBEsol barriers to a mean of 0.01 eV (under 1%). Faces of nearly the same energy can have very different barriers, and the search can miss a lower one. Between HfO₂, Hf₀.₅Zr₀.₅O₂ and ZrO₂ on one electrode, beyond the usual shift between those films, 30% of the barriers differed by over 0.25 eV (14% of their mean), and the worst by 2.5 eV, which can reverse the change on switching. So such a difference may come from the face that was found, and not from the film or electrode."], "members": [{"member": "AlN", "note": "Its cell has 75 Å², with an electrode strained by up to 4%. It has doubts on a distorted electrode and spin. ", "r²SCAN+rVV10": 5.02, "PBEsol": 4.34, "LDA": 4.43, "RPBE": 4.45, "TASK": 6.14}, {"member": "GaN", "note": "Its cell has 79 Å², with an electrode strained by up to 2%. It has doubts on a distorted electrode and spin. ", "r²SCAN+rVV10": 1.01, "PBEsol": 0.76, "LDA": 0.83, "RPBE": 0.81}], "agreement": {"margin": 0.05, "all methods": {"on_each_member's_sign": {"agree": 2, "disagree": 0}, "on_each_pair's_order": {"agree": 1, "disagree": 0}}, "PBEsol against r²SCAN+rVV10": {"on_each_member's_sign": {"agree": 2, "disagree": 0}, "on_each_pair's_order": {"agree": 1, "disagree": 0}, "mean_difference": -0.465, "mean_absolute_difference_as_percent_of_the_mean_size": 15.4, "mean_absolute_difference_in_changes_between_members_as_percent_of_their_mean_size": 10.7}, "LDA against r²SCAN+rVV10": {"on_each_member's_sign": {"agree": 2, "disagree": 0}, "on_each_pair's_order": {"agree": 1, "disagree": 0}, "mean_difference": -0.385, "mean_absolute_difference_as_percent_of_the_mean_size": 12.8, "mean_absolute_difference_in_changes_between_members_as_percent_of_their_mean_size": 10.2}, "RPBE against r²SCAN+rVV10": {"on_each_member's_sign": {"agree": 2, "disagree": 0}, "on_each_pair's_order": {"agree": 1, "disagree": 0}, "mean_difference": -0.385, "mean_absolute_difference_as_percent_of_the_mean_size": 12.8, "mean_absolute_difference_in_changes_between_members_as_percent_of_their_mean_size": 9.2}}}, {"quantity": "the upward polarisation in the film's middle, as a share of the bulk's at the same strain, after relaxing from the upward state", "methods_and_checks": ["Each is a shorted, periodic stack at 0 K, relaxed in r²SCAN+rVV10 in VASP from one domain, with interfaces that the learned potential PET-MAD proposed. The other methods are single points on that structure. The electrodes are strained onto the film, by amounts and in cells that can differ between members. An alloy is one ordered arrangement. A stack with an electrode of pure Fe, Co or Ni has collinear spin, and any other has no spin, even if it's magnetic. The barriers' changes on switching also miss our mark. Eight are a mean of 0.7 eV (130%) from measured ones, which is worse than guessing no change. SrRuO₃'s screening length on BaTiO₃ is 2.1 and 3.4 times two measured ones. An electrode twice as thick moved two stacks' changes by 0.05 eV (14 and 10%). Faces of nearly the same energy can have very different barriers, and the search can miss a lower one. Between HfO₂, Hf₀.₅Zr₀.₅O₂ and ZrO₂ on one electrode, beyond the usual shift between those films, 30% of the barriers differed by over 0.25 eV (14% of their mean), and the worst by 2.5 eV, which can reverse the change on switching. So such a difference may come from the face that was found, and not from the film or electrode."], "members": [{"member": "AlN", "note": "Its cell has 75 Å², with an electrode strained by up to 4%. It has doubts on a distorted electrode and spin. ", "r²SCAN+rVV10": 0.93}, {"member": "Al₀.₆₇Sc₀.₃₃N", "note": "Its cell has 83 Å², with an electrode strained by up to 5%. Polarised upwards: Its middle is no longer one crystal: its layers differ, or its cells side by side do, as in domains. So no barrier or polarisation is given. The film is reconstructed at the face that the polarisation points away from, which can move a barrier by several tenths of an eV. It has doubts on a distorted electrode. "}, {"member": "GaN", "note": "Its cell has 79 Å², with an electrode strained by up to 2%. It has doubts on a distorted electrode and spin. ", "r²SCAN+rVV10": 0.97}]}, {"quantity": "the top electrode's electron barrier with the polarisation pointing away from it, less that with it pointing towards it, in eV", "methods_and_checks": ["Each is a shorted, periodic stack at 0 K, relaxed in r²SCAN+rVV10 in VASP from one domain, with interfaces that the learned potential PET-MAD proposed. The other methods are single points on that structure. The electrodes are strained onto the film, by amounts and in cells that can differ between members. An alloy is one ordered arrangement. A stack with an electrode of pure Fe, Co or Ni has collinear spin, and any other has no spin, even if it's magnetic. A barrier is the distance from the Fermi level to the film's band edge, extrapolated to its outermost cations along the straight line of the electrostatic potential at its middle's atoms, whose slope is the field. In a polar (001) fluorite that line is fitted with a tail from each face, which falls to 31% a plane, so its field is the one that the middle would have without the faces' distortions. A cubic electrode on a perovskite starts from one registry in both polarities, and otherwise each polarity has its own lowest interfaces. A change in their bonding can outweigh the imperfect screening, and reverse the sign. The barriers' changes on switching also miss our mark. Eight are a mean of 0.7 eV (130%) from measured ones, which is worse than guessing no change. SrRuO₃'s screening length on BaTiO₃ is 2.1 and 3.4 times two measured ones. An electrode twice as thick moved two stacks' changes by 0.05 eV (14 and 10%). Faces of nearly the same energy can have very different barriers, and the search can miss a lower one. Between HfO₂, Hf₀.₅Zr₀.₅O₂ and ZrO₂ on one electrode, beyond the usual shift between those films, 30% of the barriers differed by over 0.25 eV (14% of their mean), and the worst by 2.5 eV, which can reverse the change on switching. So such a difference may come from the face that was found, and not from the film or electrode."], "members": [{"member": "AlN", "note": "Its cell has 75 Å², with an electrode strained by up to 4%. It has doubts on a distorted electrode and spin. ", "r²SCAN+rVV10": 3.02, "PBEsol": 2.75, "LDA": 2.77, "RPBE": 2.83, "TASK": 3.35}, {"member": "GaN", "note": "Its cell has 79 Å², with an electrode strained by up to 2%. It has doubts on a distorted electrode and spin. ", "r²SCAN+rVV10": 1.47, "PBEsol": 1.32, "LDA": 1.35, "RPBE": 1.35}], "agreement": {"margin": 0.05, "all methods": {"on_each_member's_sign": {"agree": 2, "disagree": 0}, "on_each_pair's_order": {"agree": 1, "disagree": 0}}, "PBEsol against r²SCAN+rVV10": {"on_each_member's_sign": {"agree": 2, "disagree": 0}, "on_each_pair's_order": {"agree": 1, "disagree": 0}, "mean_difference": -0.21, "mean_absolute_difference_as_percent_of_the_mean_size": 9.4, "mean_absolute_difference_in_changes_between_members_as_percent_of_their_mean_size": 7.7}, "LDA against r²SCAN+rVV10": {"on_each_member's_sign": {"agree": 2, "disagree": 0}, "on_each_pair's_order": {"agree": 1, "disagree": 0}, "mean_difference": -0.185, "mean_absolute_difference_as_percent_of_the_mean_size": 8.2, "mean_absolute_difference_in_changes_between_members_as_percent_of_their_mean_size": 8.4}, "RPBE against r²SCAN+rVV10": {"on_each_member's_sign": {"agree": 2, "disagree": 0}, "on_each_pair's_order": {"agree": 1, "disagree": 0}, "mean_difference": -0.155, "mean_absolute_difference_as_percent_of_the_mean_size": 6.9, "mean_absolute_difference_in_changes_between_members_as_percent_of_their_mean_size": 4.5}}}, {"quantity": "the top electrode's effective screening length, in Å", "methods_and_checks": ["Each is a shorted, periodic stack at 0 K, relaxed in r²SCAN+rVV10 in VASP from one domain, with interfaces that the learned potential PET-MAD proposed. The other methods are single points on that structure. The electrodes are strained onto the film, by amounts and in cells that can differ between members. An alloy is one ordered arrangement. A stack with an electrode of pure Fe, Co or Ni has collinear spin, and any other has no spin, even if it's magnetic. A barrier is the distance from the Fermi level to the film's band edge, extrapolated to its outermost cations along the straight line of the electrostatic potential at its middle's atoms, whose slope is the field. In a polar (001) fluorite that line is fitted with a tail from each face, which falls to 31% a plane, so its field is the one that the middle would have without the faces' distortions. The effective screening length is ε₀ times the barrier's change on switching, over the displacement field's. A cubic electrode on a perovskite starts from one registry in both polarities, and otherwise each polarity has its own lowest interfaces. A change in their bonding can outweigh the imperfect screening, and reverse the sign. The barriers' changes on switching also miss our mark. Eight are a mean of 0.7 eV (130%) from measured ones, which is worse than guessing no change. SrRuO₃'s screening length on BaTiO₃ is 2.1 and 3.4 times two measured ones. An electrode twice as thick moved two stacks' changes by 0.05 eV (14 and 10%). Faces of nearly the same energy can have very different barriers, and the search can miss a lower one. Between HfO₂, Hf₀.₅Zr₀.₅O₂ and ZrO₂ on one electrode, beyond the usual shift between those films, 30% of the barriers differed by over 0.25 eV (14% of their mean), and the worst by 2.5 eV, which can reverse the change on switching. So such a difference may come from the face that was found, and not from the film or electrode."], "members": [{"member": "AlN", "note": "Its cell has 75 Å², with an electrode strained by up to 4%. It has doubts on a distorted electrode and spin. ", "r²SCAN+rVV10": 0.113}, {"member": "GaN", "note": "Its cell has 79 Å², with an electrode strained by up to 2%. It has doubts on a distorted electrode and spin. ", "r²SCAN+rVV10": 0.052}]}, {"quantity": "the field along the polarisation, in MV/cm", "methods_and_checks": ["Each is a shorted, periodic stack at 0 K, relaxed in r²SCAN+rVV10 in VASP from one domain, with interfaces that the learned potential PET-MAD proposed. The other methods are single points on that structure. The electrodes are strained onto the film, by amounts and in cells that can differ between members. An alloy is one ordered arrangement. A stack with an electrode of pure Fe, Co or Ni has collinear spin, and any other has no spin, even if it's magnetic. A barrier is the distance from the Fermi level to the film's band edge, extrapolated to its outermost cations along the straight line of the electrostatic potential at its middle's atoms, whose slope is the field. In a polar (001) fluorite that line is fitted with a tail from each face, which falls to 31% a plane, so its field is the one that the middle would have without the faces' distortions. A cubic electrode on a perovskite starts from one registry in both polarities, and otherwise each polarity has its own lowest interfaces. A change in their bonding can outweigh the imperfect screening, and reverse the sign. The barriers' changes on switching also miss our mark. Eight are a mean of 0.7 eV (130%) from measured ones, which is worse than guessing no change. SrRuO₃'s screening length on BaTiO₃ is 2.1 and 3.4 times two measured ones. An electrode twice as thick moved two stacks' changes by 0.05 eV (14 and 10%). Faces of nearly the same energy can have very different barriers, and the search can miss a lower one. Between HfO₂, Hf₀.₅Zr₀.₅O₂ and ZrO₂ on one electrode, beyond the usual shift between those films, 30% of the barriers differed by over 0.25 eV (14% of their mean), and the worst by 2.5 eV, which can reverse the change on switching. So such a difference may come from the face that was found, and not from the film or electrode."], "members": [{"member": "AlN", "note": "Its cell has 75 Å², with an electrode strained by up to 4%. It has doubts on a distorted electrode and spin. ", "r²SCAN+rVV10": -17.58, "PBEsol": -15.99, "LDA": -16.11, "RPBE": -16.47, "TASK": -19.47}, {"member": "GaN", "note": "Its cell has 79 Å², with an electrode strained by up to 2%. It has doubts on a distorted electrode and spin. ", "r²SCAN+rVV10": -8.11, "PBEsol": -7.28, "LDA": -7.44, "RPBE": -7.45}], "agreement": {"margin": 0.3, "all methods": {"on_each_member's_sign": {"agree": 2, "disagree": 0}, "on_each_pair's_order": {"agree": 1, "disagree": 0}}, "PBEsol against r²SCAN+rVV10": {"on_each_member's_sign": {"agree": 2, "disagree": 0}, "on_each_pair's_order": {"agree": 1, "disagree": 0}, "mean_difference": 1.21, "mean_absolute_difference_as_percent_of_the_mean_size": 9.4, "mean_absolute_difference_in_changes_between_members_as_percent_of_their_mean_size": 8.0}, "LDA against r²SCAN+rVV10": {"on_each_member's_sign": {"agree": 2, "disagree": 0}, "on_each_pair's_order": {"agree": 1, "disagree": 0}, "mean_difference": 1.07, "mean_absolute_difference_as_percent_of_the_mean_size": 8.3, "mean_absolute_difference_in_changes_between_members_as_percent_of_their_mean_size": 8.4}, "RPBE against r²SCAN+rVV10": {"on_each_member's_sign": {"agree": 2, "disagree": 0}, "on_each_pair's_order": {"agree": 1, "disagree": 0}, "mean_difference": 0.885, "mean_absolute_difference_as_percent_of_the_mean_size": 6.9, "mean_absolute_difference_in_changes_between_members_as_percent_of_their_mean_size": 4.8}}}]}